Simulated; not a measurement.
{"formula": "TiNiIrGa", "space_group": "I-4m2", "property": "Mössbauer parameters", "of": {"nucleus": "193Ir"}, "method": {"name": "r²SCAN", "program": "dft", "known_error": "These runs use's own PAW data, which differ from the ground state's."}, "notes": ["Spin–orbit coupling is left out, which can move the gradients at and beside Ir. In our tests it moved some heavy elements' by next to nothing, and Bi's in Bi₂Se₃ by over half."], "values": {"sites": {"Ir": {"isomer_shift_mm_per_s": 0.6, "quadrupole_splitting_mm_per_s": -1.27, "Vzz_1e21_V_per_m2": -8.22, "asymmetry": 0, "Vzz_axis": "along c"}}}, "structure": {"cell": {"a": 3.888, "c": 7.114}, "sites": [["Ti", "2a", 0, 0, 0], ["Ni", "2c", 0, 0.5, 0.25], ["Ir", "2d", 0, 0.5, 0.75], ["Ga", "2b", 0, 0, 0.5]], "relaxed_in": "r²SCAN", "starting_structure": "a calculated one from the Alexandria database"}, "ground_state": {"method": "r²SCAN", "program": "dft", "energy_above_hull_meV_per_atom": 0, "magnetic_order": "none"}, "notes_on_the_results": {"notes": ["The parameters are for atoms at rest. Velocities are for the γ ray of 73 keV. The splitting has the sign of eQVzz, for the ground level's tabulated quadrupole moment Q of +751 mb (Stone, IAEA, INDC(NDS)-0833, 2021).", "By Löwdin's projections in the DFT code, Ir's d orbitals hold 8.06 electrons, and dxy + dx²−y² − (dxz + dyz)/2 − dz² is +0.01, with z along the axis of Vzz. These counts move charge from anions to cations, so they compare only between sites with like neighbours, and to about 0.03 electron. A positive imbalance makes Vzz more positive, but uneven p orbitals, which aren't counted, often outweigh it.", "The isomer shift is against Ir metal, from the density at the nucleus by a straight line that is fitted to the measured shifts of 7 sites. So few sites make the known error itself unsure, and five of them are complex ions, which we calculated in salts of our own choice."]}, "run_times": {"this_property": ["r²SCAN single point with electric field gradients (4 atoms, 21,296 k-points): 3.5 min on 4 vCPUs (Intel Xeon).", "r²SCAN single point with electric field gradients on a coarser k-mesh as a check (4 atoms, 7,776 k-points): 75 s on 4 vCPUs (Intel Xeon).", "r²SCAN single point (4 atoms, 3,888 k-points): 36 s on 4 vCPUs (AMD EPYC).", "Together these used 21 vCPU-minutes."]}}